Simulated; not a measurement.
{"formula": "V3Ir5", "space_group": "Cmmm", "property": "relaxed structure and formation energy", "method": {"name": "r²SCAN", "program": "dft", "known_error": "On magnetic metals in our tests, it missed measured formation enthalpies by 0.08 eV per atom and volumes by 2% on average. Its competing phases and elements may have used any of our builds. Put on one zero, their energies agreed within 0.13 meV per atom in nine of ten, but about one magnetic run in fifty ended in another state."}, "notes": ["A learned potential took the relaxation's first steps, and DFT finished it. No distortion of lower symmetry was looked for, except any that an order of spins or orbitals brings, so the crystal may be unstable against one.", "The values with spin–orbit coupling rest on a further run, with no atom moved and the spins started along c. All the others leave it out.", "The hull is built from a list of measured and predicted phases of these elements, in the same method. Most of those were relaxed by a learned potential and then loosely by DFT, which in a few left the potential's cell as it was.", "In our tests the cohesive energies of 22 transition metals missed by 0.4 eV per atom on average, and a compound carries its elements' errors in proportion.", "The states at the Fermi level are averaged over about 0.1 eV.", "A label such as V1 counts that element's sites, in the structure's order.", "The formation energy is relative to bcc V and fcc Ir.", "r²SCAN can give a metal moments that are too large, or that the real one lacks, and can choose the wrong order."], "caution": "Some of these results are doubtful; see the notes after them.", "structure": {"cell": {"a": 7.45, "b": 7.731, "c": 3.835}, "sites": [["V", "2a", 0, 0, 0], ["V", "4j", 0, 0.262, 0.5], ["Ir", "2b", 0.5, 0, 0], ["Ir", "4e", 0.25, 0.25, 0], ["Ir", "4h", 0.2405, 0, 0.5]], "relaxed_in": "r²SCAN", "before_relaxation": {"source": "a calculated one from the Alexandria database", "space_group": "Cmmm", "cell": {"a": 7.563, "b": 7.721, "c": 3.85}, "sites": [["V", "2a", 0, 0, 0], ["V", "4j", 0, 0.2547, 0.5], ["Ir", "2b", 0.5, 0, 0], ["Ir", "4e", 0.25, 0.25, 0], ["Ir", "4h", 0.2424, 0, 0.5]]}}, "values": {"formation_energy_eV_per_atom": -0.536, "energy_above_hull_meV_per_atom": 43, "cohesive_energy_eV_per_atom": 6.74, "band_gap_eV": 0.0, "states_at_fermi_level_per_eV_per_atom": 0.56, "unenhanced_sommerfeld_coefficient_mJ_per_K2_per_mol_of_atoms": 1.31, "density_g_per_cm3": 16.75, "volume_Å3_per_atom": 13.8, "magnetic_order": "antiferromagnetic", "kind_of_order_is_decided_in_this_method": false, "net_moment_μB_per_formula_unit": 0.0, "formation_energy_with_spin_orbit_eV_per_atom": -0.536, "band_gap_with_spin_orbit_eV": 0.0, "states_at_fermi_level_with_spin_orbit_per_eV_per_atom": 0.59, "dimensions_of_bonding": 3, "is_polar": false, "nearest_neighbours_Å": {"V–Ir": 2.62}, "neighbours": {"V1": "8 Ir (4 at 2.62 and 4 at 2.68 Å) and 4 V at 2.79 Å [cuboctahedron]", "V2": "10 Ir (2 at 2.66, 6 at 2.67 and 2 at 2.70 Å) and 2 V at 2.79 Å [cuboctahedron]", "Ir1": "4 V at 2.66 Å and 8 Ir (4 at 2.68 and 4 at 2.72 Å) [cuboctahedron]", "Ir2": "6 V (4 at 2.67 and 2 at 2.68 Å) and 6 Ir (2 at 2.68 and 4 at 2.72 Å) [cuboctahedron]", "Ir3": "6 V (2 at 2.62, 2 at 2.67 and 2 at 2.70 Å) and 6 Ir at 2.72 Å [cuboctahedron]"}, "lowest_mixture_of_other_formulas": [{"formula": "VIr", "space_group": "Cmmm", "share_of_atoms": 0.5, "formation_energy_eV_per_atom": -0.605, "structure_is_from": "the Materials Project"}, {"formula": "VIr3", "space_group": "P6_3/mmc", "share_of_atoms": 0.5, "formation_energy_eV_per_atom": -0.554, "structure_is_from": "the Materials Project"}], "energy_above_that_mixture_meV_per_atom": 43}, "notes_on_the_results": {"notes": ["Another structure of this formula, one built by analogy with a form of V₃Rh₅, in space group Amm2, lies 16 meV per atom below the crystal. That structure has a formation energy of −0.553 eV per atom and 13.8 Å³ per atom, and is listed with 8 atoms in its primitive cell. On its own mesh of k-points, that structure's gap is zero in r²SCAN.", "The VIr₃ in the mixture lies 19 meV per atom below a measured form, which is in space group Pm-3m (COD 1538096).", "The magnetic order is undecided, since the lowest states are too close to rank with confidence."]}, "run_times": {"relaxation_and_ground_state": ["The learned potential PET-OMat, first guess at the structure, which DFT may not use (8 atoms): 10 s on 4 vCPUs (Intel Xeon).", "r²SCAN single point, 20 runs: from 7 s (8 atoms, 300 k-points, light settings) to 2.4 min (16 atoms, 192 k-points, spin-polarised, light settings) on 4 vCPUs, summing to 17 min.", "r²SCAN relaxation (8 atoms, 350 k-points, spin-polarised, 5 steps): 51 s on 4 vCPUs (Intel Xeon 6975P-C).", "r²SCAN single point with band energies (16 atoms, 400 k-points, bands at 166 k-points, spin-polarised): 4 s on one H100 GPU.", "r²SCAN single point with density of states (16 atoms, 108 k-points, 864-point k-mesh for the density of states, spin-polarised): 2.5 min on 4 vCPUs (Intel Xeon Platinum 8175M).", "r²SCAN+SOC single point with density of states (16 atoms, 108 k-points, 864-point k-mesh for the density of states): 2.9 min on 16 vCPUs (Intel Xeon).", "Together these used 2.1 vCPU-hours and 4 s of an H100."]}}